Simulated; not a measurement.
{"formula": "AgBiMgCl6", "space_group": "P-31c", "property": "Bader charges", "method": {"name": "r²SCAN+rVV10, with Bader's analysis of the density", "program": "our DFT code", "known_error": "In our tests on over 100 crystals, our DFT code's and VASP's mean charges of an element differed by 0.01 e in the median, and by about 0.3 e at most, in perchlorates, where our DFT code's match a calculation with all the electrons."}, "notes": ["A Bader charge is not an oxidation state: in a salt it's usually smaller, and in an alloy it also counts how the atoms share the space.", "Our own script averages the atoms' charges, and gives any maximum of the density on a bond between two like atoms of a non-metal or metalloid to those atoms.", "The values leave out spin–orbit coupling.", "The remaining notes are on the crystal's structure and ground state.", "r²SCAN+rVV10 puts Cu's and Ag's filled d levels too high, so such a compound's gap is typically 1 to 2 eV too narrow, and can close.", "With spin–orbit coupling a gap in r²SCAN+rVV10 is usually too narrow, so it needn't be nearer the real one than the gap without."], "structure": {"cell": {"a": 6.635, "c": 11.79}, "sites": [["Ag", "2b", 0, 0, 0], ["Bi", "2c", "1/3", "2/3", 0.25], ["Mg", "2d", "2/3", "1/3", 0.25], ["Cl", "12i", 0.0248, 0.3596, 0.6265]], "relaxed_in": "r²SCAN+rVV10", "starting_structure": "a calculated one from the Alexandria database"}, "values": {"mean_charges_e": {"Ag": 0.67, "Bi": 1.75, "Mg": 1.74, "Cl": -0.69}, "mean_basin_volumes_Å3": {"Ag": 19.8, "Bi": 20.3, "Mg": 5.5, "Cl": 29.8}}, "ground_state": {"method": "r²SCAN+rVV10", "program": "our DFT code", "energy_above_hull_meV_per_atom": 15, "magnetic_order": "none"}, "run_times": {"this_property": ["Our DFT code, r²SCAN+rVV10 single point with Bader charges (18 atoms, 144 k-points): 24 s on 16 vCPUs (Intel Xeon)."]}}